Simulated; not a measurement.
{"formula": "HfB2", "space_group": "P6/mmm", "property": "the elastic constants, and the bulk, shear and Young's moduli, in a hybrid", "method": {"name": "small strains in a hybrid, starting from the crystal as relaxed in B3LYP", "program": "dft", "run_in": "B3LYP", "as_run": ["The DFT code strained the relaxed crystal in B3LYP. Its stresses are corrected for a coarse k-mesh by runs of r²SCAN. r²SCAN has next to no gap there, so that correction is rough. With unscreened exchange a metal's shear constants may be further off."], "in_general": "The crystal is strained slightly along each independent direction, in the hybrid that relaxed it and its own magnetic order. Each cell's atoms are relaxed on a coarse k-mesh, and r²SCAN's change of stress on a fine one corrects for that, except in a magnetic or correlated insulator, or where a strain nearly closes r²SCAN's gap. The moduli are Hill's means at 0 K. The DFT code relaxes the crystal and each strained cell's atoms, and gives the stresses. Our own scripts combine them and fit the constants."}, "caution": "Some of these results are doubtful; see the notes after them.", "values": {"bulk_modulus_in_GPa": 248, "shear_modulus_in_GPa": 240, "Young's_modulus_in_GPa": 544}, "structure": {"cell": {"a": 3.144, "c": 3.53}, "sites": [["Hf", "1a", 0, 0, 0], ["B", "2d", "1/3", "2/3", 0.5]], "relaxed_in": "B3LYP", "starting_structure": "a measured one from the Crystallography Open Database"}, "notes_on_the_results": {"notes": ["The DFT code strained the relaxed crystal in B3LYP. Its stresses are corrected for a coarse k-mesh by runs of r²SCAN. r²SCAN has next to no gap there, so that correction is rough. With unscreened exchange a metal's shear constants may be further off.", "Elastic constants in GPa (atoms relaxed under strains of about 2%, x along a and y in the plane of a and b): C₁₁ = 599, C₁₂ = 68.6, C₁₃ = 115, C₃₃ = 445, C₄₄ = 250.", "A polycrystal, by Hill's mean: bulk modulus 248 GPa, shear modulus 240 GPa, Young's modulus 544 GPa, Poisson's ratio 0.13.", "With 1,210 k-points on the coarse mesh in place of 900, the bulk and shear moduli are 248 and 238 GPa, and single strains' stiffnesses move by up to 2%.", "Held at the hybrid's lattice and not its own, and with its atoms relaxed, r²SCAN gives a bulk modulus of 238 GPa and a shear modulus of 239 GPa."], "on_the_method": {"caveats": ["With 1,210 k-points on the coarse mesh in place of 900, the bulk and shear moduli are 248 and 238 GPa, and single strains' stiffnesses move by up to 2%."]}}, "run_times": {"this_calculation": ["r²SCAN relaxation in a fixed cell for the elastic constants, 5 runs (3 atoms, 11,109 k-points): from 5 s (1 step) to 42 s (3 steps) on 16 vCPUs (AMD EPYC), summing to 83 s.", "B3LYP relaxation in a fixed cell for the elastic constants, 4 runs (3 atoms, 900 k-points): from 29 s (1 step) to 2.0 min (3 steps) on 16 vCPUs, summing to 4.4 min.", "r²SCAN single point for the elastic constants, 10 runs (3 atoms): from 2 s (900 k-points) to 8 s (11,109 k-points) on 4 vCPUs, summing to 39 s.", "r²SCAN single point for the elastic constants, 2 runs (3 atoms, 11,109 k-points): 8 to 10 s each on 16 vCPUs (AMD EPYC).", "B3LYP single point for the elastic constants, 4 runs (3 atoms, 1,210 k-points): 23 to 72 s each on 16 vCPUs, summing to 3.4 min.", "Together these used 2.6 vCPU-hours."]}}